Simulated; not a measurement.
{"formula": "NaScCr2O8·2H2O", "space_group": "C2/c", "property": "band gap", "method": {"name": "HSE06, without phonons or spin–orbit coupling, but for the values that name the coupling", "program": "dft", "known_error": "We have no test on chromates, and in our tests on 35 oxides of other early transition metals with wide gaps, HSE06 lay 1.0 eV above the measured edge of absorption on average."}, "notes": ["The chromate ion also absorbs light below this gap, by an excitation within the ion, so the gap is no edge of absorption.", "HSE06's band edges were sought on its k-mesh, at points where the ground state's bands lie at or near their edges, and where its own levels pointed to a narrower gap. So a place that symmetry doesn't fix is usually taken from those bands, and is only rough.", "Coordinates of k are in the reciprocal axes of the conventional cell."], "structure": {"cell": {"a": 14.386, "b": 5.525, "c": 10.844, "beta": 111.59}, "sites": [["Na", "4e", 0, 0.6955, 0.25], ["Sc", "4c", 0.25, 0.25, 0], ["Cr", "8f", 0.0898, 0.2339, 0.4537], ["O", "8f", 0.0258, 0.2855, 0.1315], ["O", "8f", 0.1081, 0.2319, 0.6095], ["O", "8f", 0.1234, 0.0354, 0.9111], ["O", "8f", 0.1571, 0.4554, 0.4219], ["O", "8f", 0.22, 0.2677, 0.1765], ["H", "8f", 0.1525, 0.2743, 0.1786], ["H", "8f", 0.2283, 0.2236, 0.7344]], "relaxed_in": "r²SCAN", "starting_structure": "a calculated one from the Open Quantum Materials Database"}, "values": {"band_gap_eV": 4.2, "gap_type": "direct", "valence_top_at": "near k = (0.78, 0, −0.28)", "conduction_bottom_at": "near k = (0.78, 0, −0.28)", "least_direct_gap_eV": 4.2, "band_gap_with_spin_orbit_eV": 4.19}, "ground_state": {"method": "r²SCAN", "program": "dft", "energy_above_hull_meV_per_atom": 0, "band_gap_eV": 3.07, "magnetic_order": "none"}, "notes_on_the_results": {"notes": ["The valence bands are as high at the zone-boundary point k = (1, 0, 0), to within 0.01 eV.", "The conduction bands are as low at the zone-boundary point k = (1, 0, −0.5), to within 0.01 eV.", "The gap with spin–orbit coupling is HSE06's, less the 0.01 eV that the coupling takes from the gap in r²SCAN on this structure."]}, "run_times": {"this_property": ["HSE06 single point with band energies (36 atoms, 16 k-points, bands at 6 k-points): 34 s on 16 vCPUs (Intel Xeon).", "r²SCAN+SOC single point with band energies (36 atoms, 30 k-points, with a search for the band edges over many further k-points): 38 s on 16 vCPUs (Intel Xeon).", "Together these used 19 vCPU-minutes.", "Of these, the runs added for a study of the band edges with spin–orbit coupling (methods run: r²SCAN+SOC) used 10 vCPU-minutes.", "A calculation may also rest on runs that weren't added for it."]}}